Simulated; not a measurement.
{"formula": "Hf3GeO8", "space_group": "I-42m", "property": "band gap's change with temperature", "method": {"name": "the non-adiabatic theory of Allen, Heine and Cardona, with r²SCAN's electrons and harmonic phonons from displaced atoms in a supercell", "program": "VASP 6.6.1, with our DFT code for the Born charges, the electronic permittivity and the expansion's effect on the gap; UPET 0.3.1 for the learned potentials; phonopy 4.13.0 to test the phonons; and our own scripts for the force constants, the longest polar waves, Fröhlich's estimate and the expansion", "known_error": "In our tests on tetrahedral group IV, III–V and II–VI semiconductors, 12 slopes near 300 K were typically 12% off measurement, mostly too gentle, and 15 zero-point shifts 40% off (most against the values in Miglio et al., arXiv:2011.12765), mostly too large in size, but other crystals may err far more: in LiH the method missed nearly all of the gap's measured fall from 0 to 300 K."}, "notes": ["Each shift, and each change of the cell, is from the static crystal, whose atoms are at rest. A band edge's shift is positive upward in energy. The edges' wave vectors are the ground state's, and a real or warm crystal may order its valleys otherwise. Excitons, spin–orbit coupling and the phonons' anharmonicity are left out.", "The thermal expansion is by the quasi-harmonic approximation to first order, in the learned potential PET-OMAD, on a structure that the potential relaxed and DFT didn't. Its strains are put on the cell that is given, and DFT gives their effect on the gap.", "Such potentials' expansions are typically 10 to 20% off measurement, and sometimes far more, and they often err on which axis expands more.", "The phonons were calculated in one supercell, of 96 atoms and with one wave vector for its electrons, and interpolated to a mesh of 16×16×16, with a correction for longer polar waves.", "A broadening of the levels by 20 meV leaves the polar phonons' part of the slope unsure by about 20%, and usually too steep.", "The interpolation has the atoms' dipoles but not their quadrupoles, which overstates the piezoelectric coupling to sound, and can steepen the gap's fall by a few hundredths of a meV/K.", "With Hf, spin–orbit coupling can change an edge and its shift.", "Fröhlich's binding, αħω, is what the field of the polar phonons alone would give a carrier at its band edge, and is only for comparison. Its mass is the square of the mean of √m over directions and over the edge's bands, a polar phonon's energy from the edge.", "A band edge's k is in the reciprocal vectors of the cell that is given.", "The remaining notes are on the crystal's structure and ground state.", "The gap in r²SCAN is typically 20 to 30% too narrow, by our tests."], "caution": "Some of these results are doubtful; see the notes after them.", "structure": {"cell": {"a": 4.984, "c": 10.442}, "sites": [["Hf", "2a", 0, 0, 0], ["Hf", "4d", 0, 0.5, 0.25], ["Ge", "2b", 0, 0, 0.5], ["O", "8i", 0.1966, 0.1966, 0.1599], ["O", "8i", 0.2148, 0.2148, 0.4113]], "relaxed_in": "r²SCAN", "starting_structure": "a calculated one from the Materials Project"}, "values": {"slope_at_300_K_meV_per_K": null, "zero_point_shift_meV": null, "shift_at_300_K_meV": null, "change_from_0_to_300_K_meV": null, "band_gap_at_300_K_in_r²SCAN_eV": null, "by_vibrations_at_a_fixed_lattice": {"slope_at_300_K_meV_per_K": -0.88, "zero_point_shift_meV": -522, "shift_at_300_K_meV": -670}, "valence_edge_at_a_fixed_lattice": {"at": "the zone-boundary point k = (0, 0, 1)", "slope_at_300_K_meV_per_K": 0.43, "zero_point_shift_meV": 262, "shift_at_300_K_meV": 336}, "conduction_edge_at_a_fixed_lattice": {"at": "the zone-boundary point k = (0.5, 0.5, 0)", "slope_at_300_K_meV_per_K": -0.45, "zero_point_shift_meV": -260, "shift_at_300_K_meV": -334}, "frohlich_coupling": {"hole": 3.8, "electron": 3.1}, "frohlich_binding_meV": {"hole": 258, "electron": 207}, "frohlich_mass_m_e": {"hole": 2.2, "electron": 1.4}, "mean_electronic_permittivity": 4.5, "mean_static_permittivity": 21.8, "mean_polar_phonon_meV": 67, "mean_phonon_meV": 48, "rms_displacement_along_one_axis_pm": {"O": {"0 K": 5.3, "300 K": 7.8}, "Ge": {"0 K": 3.3, "300 K": 6.0}, "Hf": {"0 K": 2.8, "300 K": 6.2}}}, "ground_state": {"method": "r²SCAN", "program": "our DFT code", "energy_above_hull_meV_per_atom": 12, "band_gap_eV": 5.22, "band_gap_with_spin_orbit_eV": 5.18, "magnetic_order": "none"}, "notes_on_the_results": {"notes": ["The expansion changes the volume by +0.65% at 0 K and +1.11% at 300 K, by which temperature it has changed a by +0.30% and c by +0.50%.", "That would move the gap by −13 meV at 0 K and −16 meV at 300 K, with a slope of −0.024 meV/K.", "A check by a second learned potential gave no usable result.", "With that expansion the gap's shifts at 0 and 300 K would be −535 and −685 meV, with a slope of −0.903 meV/K. Those totals are too unsure to be among the values, and the shifts at a fixed lattice aren't those of a real crystal.", "Halving that mesh moves the shifts at 0 and 300 K by 6 and 4 meV, and the slope by 0.02 meV/K.", "Another valley lies close to the conduction edge, and may shift differently.", "In VASP's runs for the vibrations, the gap between the wave vectors of the ground state's edges is 5.17 eV before any shift."]}, "run_times": {"this_property": ["Our DFT code, r²SCAN single point, 5 runs (12 atoms): from 5 s (75 k-points) to 13 s (288 k-points) on 4 vCPUs (AMD EPYC), summing to 44 s.", "Our DFT code, r²SCAN DFPT permittivity and Born charges with their ground state (12 atoms, 75 k-points, 75-point k-mesh for the density and further k-points of its own for the field's response): 17 s on 4 vCPUs (Intel Xeon 6975P-C).", "The learned potential PET-OMAD, relaxation, and quasi-harmonic phonons in supercells (12-atom unit cell): 62 s on 4 vCPUs (Intel Xeon).", "Our DFT code, r²SCAN single point with band energies, 10 runs (12 atoms, 75 k-points): from 6 s to 11 s (both of those: bands at 22 k-points) on 4 vCPUs, summing to 86 s.", "The learned potential PET-MAD, relaxation, and quasi-harmonic phonons in supercells (12-atom unit cell): 1.7 min on 4 vCPUs (Intel Xeon)."]}}